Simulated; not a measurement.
{"formula": "Rb3Ag2MnCl9", "space_group": "P-3m1", "property": "altermagnetism and spin splitting", "method": {"name": "r²SCAN+U+rVV10 (U = 1.7 eV on Mn)", "program": "dft", "known_error": "Its classing of a given order agreed with a second analysis for all 137 antiferromagnets in our tests, so it is as sure as the calculated order and structure."}, "notes": ["The remaining notes are on the crystal's structure and ground state.", "r²SCAN+U+rVV10 can choose the wrong magnetic order, or give one to a crystal that really has none."], "caution": "The crystal's structure or ground state is in some doubt; see the notes after the results.", "structure": {"cell": {"a": 7.117, "c": 8.743}, "sites": [["Rb", "1a", 0, 0, 0], ["Rb", "2d", "1/3", "2/3", 0.328], ["Ag", "2d", "1/3", "2/3", 0.831], ["Mn", "1b", 0, 0, 0.5], ["Cl", "3e", 0.5, 0, 0], ["Cl", "6i", 0.1617, 0.8383, 0.66]], "relaxed_in": "r²SCAN+U+rVV10 (U = 1.7 eV on Mn)", "starting_structure": "a calculated one from the Alexandria database"}, "values": {"is_altermagnet": false, "largest_spin_moment_within_a_sphere_μB": 4.16}, "ground_state": {"method": "r²SCAN+U+rVV10", "program": "dft", "energy_above_hull_meV_per_atom": 9, "magnetic_order": "antiferromagnetic"}, "notes_on_the_results": {"notes": ["In the calculated order, spins are parallel out to 7.12 Å, and opposed in all of the Mn–Mn pairs at 8.74 Å and in all at 11.27 Å. The real crystal's pattern can be another.", "It isn't an altermagnet, since a translation takes one spin's atoms to the other's, which makes the two spins' bands the same at every k-point. None of the orders that were searched is one.", "The remaining notes are on the crystal's structure and ground state.", "The ground state's Fermi level lies about 0.6 eV below a gap of about 3.0 eV, with 4 holes between them for every 30 atoms.", "The crystal comes out as a metal with its U, which suits insulators: a U favours moments, and an order of charges or orbitals that would open a gap can be missed."]}}